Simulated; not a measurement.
{"formula": "V6Cr5Rh", "space_group": "Immm", "property": "orbital make-up of the electronic states", "method": {"name": "r²SCAN, with Löwdin's projections of the states", "program": "our DFT code", "known_error": "In our tests on 61 crystals, our DFT code and VASP agreed within 0.05 eV on a centre and 1 point on a share nine times in ten, but another choice of orbitals often changes a share by 10 to 60% of itself, and typically moves a centre by 0.1 eV, or by 0.3 for an early metal's d and 0.7 for a metal's p."}, "notes": ["Our DFT code projects the states on free atoms' orbitals, made orthogonal by Löwdin's method, and our own script averages over energy, so counts and shares are approximate.", "A shell's centre is the mean energy of the middle 80% of its filled states, over all its element's atoms, and its marks are the means around their 10% and 90% points. Its count includes its share of the bonds, so a formally empty shell has one too.", "Energies are from the Fermi level, and states are counted down to −12 eV, or −17 for V 3d and Cr 3d. A shell may have gaps between its marks, so its centre is a mean and needn't be a level. Weight in a distant band can pull a mark far out, and the centre too.", "Densities of states are of both spins, and are converged to about 5%, except beside narrow peaks and in dips. Those at the Fermi level are averaged over about 0.1 eV, so beside a steep edge they take in its tail.", "The rest of the states lies in shells that aren't named, such as most elements' outer s, or in no orbital, as between the atoms. Most metals' empty p shells aren't projected on, so their neighbours' counts and shares take in part of that weight.", "The remaining notes are on the crystal's structure and ground state.", "r²SCAN puts the magnetic metals Cr, Fe and Co too low in energy beside many of their compounds, so one that has been made can seem unstable, most of all where that element is among its competing phases.", "r²SCAN can give a metal moments that are too large, or that the real one lacks, and can choose the wrong order."], "structure": {"cell": {"a": 4.181, "b": 5.914, "c": 12.458}, "sites": [["V", "4g", 0, 0.2423, 0], ["V", "8l", 0, 0.2534, 0.3308], ["Cr", "2b", 0, 0.5, 0.5], ["Cr", "4i", 0, 0, 0.1665], ["Cr", "4j", 0.5, 0, 0.3338], ["Rh", "2c", 0.5, 0.5, 0]], "relaxed_in": "r²SCAN", "starting_structure": "a calculated one from the Alexandria database"}, "values": {"filled_shells": {"V 3d": {"electrons_per_atom": 3.9, "centre_eV": -1.73, "lower_mark_eV": -3.7, "upper_mark_eV": -0.4}, "Cr 3d": {"electrons_per_atom": 5.2, "centre_eV": -1.69, "lower_mark_eV": -3.3, "upper_mark_eV": -0.5}, "Rh 4d": {"electrons_per_atom": 8.2, "centre_eV": -3.79, "lower_mark_eV": -4.6, "upper_mark_eV": -1.8}}, "states_at_the_fermi_level_per_eV_per_atom": 0.6, "mean_states_per_eV_per_atom_in_ranges_from_the_fermi_level": {"−1.5 to 0 eV": 1.44, "−0.3 to 0 eV": 0.77, "0 to 0.3 eV": 0.45, "0 to 1.5 eV": 0.66}, "shares_at_the_fermi_level_percent": {"V 3d": 54, "Cr 3d": 27, "Rh 4d": 2, "the rest": 17}, "states_at_the_fermi_level_per_eV_per_atom_of_its_element": {"V 3d": 0.65, "Cr 3d": 0.39, "Rh 4d": 0.16}}, "ground_state": {"method": "r²SCAN", "program": "our DFT code", "energy_above_hull_meV_per_atom": 29, "magnetic_order": "ferrimagnetic"}, "notes_on_the_results": {"notes": ["Within 1.5 eV of the Fermi level the density of states, per eV and atom and averaged over about 0.1 eV, is highest (1.93) at −1.05 eV. It stays above half of that from −2.43 to −0.28 eV, which reaches beyond those 1.5 eV. Within 1.5 eV of the Fermi level it is lowest (0.38) at +0.25 eV."]}, "run_times": {"this_property": ["Our DFT code, r²SCAN single point with density of states (12 atoms, 9×9×9 k-mesh, 17×17×17 k-mesh for the density of states, spin-polarised): 2.6 min on 16 vCPUs (AMD EPYC)."]}}